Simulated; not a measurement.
{"formula": "Ag2PbNpCl8", "space_group": "P-1", "property": "magnetic ground state among collinear orders", "method": {"name": "r²SCAN+U (U = 1 eV on Np)", "program": "dft", "known_error": "Our tests don't give its error for the magnetic order of a compound of Np or Pu, and it can choose the wrong order, or give one to a crystal that really has none."}, "notes": ["The moments are spins alone, and a site's is that within a sphere whose radius is about 0.4 of its atom's shortest bond.", "The values with spin–orbit coupling rest on a further run, with no atom moved and the spins started along c. All the others leave it out. A small change in an actinide's spin doesn't show that the coupling matters little.", "The moments on neptunium are the spins alone, without the orbital moment, which opposes the spin and is usually as large or larger. The real moments on neptunium, and their order, may be quite different, or they may vanish."], "caution": "Some of these results are doubtful; see the notes after them.", "values": {"magnetic_order": "ferromagnetic", "kind_of_order_is_decided_in_this_method": false, "net_moment_μB_per_formula_unit": 3.0, "magnetisation_T": 0.1, "site_moments_μB": {"Np": 2.88}, "with_spin_orbit": {"sizes_of_spin_moments_μB": {"Np": 2.74}, "net_spin_moment_μB_per_formula_unit": 2.88}, "without_it_on_the_same_k_points": {"sizes_of_spin_moments_μB": {"Np": 2.88}, "net_spin_moment_μB_per_formula_unit": 3.0}, "list_of_orders": [{"order": "spins opposed in all of the Np–Np pairs at 6.58 Å, none at 6.63 Å and all at 8.55 Å", "energy_meV_per_magnetic_atom": -0.1}, {"order": "spins opposed in all of the Np–Np pairs at 6.58 Å, all at 6.63 Å and all at 8.55 Å", "energy_meV_per_magnetic_atom": 0.0}, {"order": "spins opposed in none of the Np–Np pairs at 6.58 Å, all at 6.63 Å and none at 8.55 Å", "energy_meV_per_magnetic_atom": 0.0}, {"order": "parallel spins", "energy_meV_per_magnetic_atom": 0}]}, "structure": {"cell": {"a": 6.582, "b": 6.631, "c": 8.55, "alpha": 106.83, "beta": 89.4, "gamma": 100.58}, "sites": [["Ag", "2i", 0.4995, 0.6807, 0.1995], ["Pb", "1a", 0, 0, 0], ["Np", "1b", 0, 0, 0.5], ["Cl", "2i", 0.0921, 0.742, 0.2154], ["Cl", "2i", 0.1309, 0.7813, 0.6754], ["Cl", "2i", 0.3656, 0.2337, 0.5127], ["Cl", "2i", 0.4026, 0.256, 0.0703]], "relaxed_in": "r²SCAN+U (U = 1 eV on Np)", "starting_structure": "a calculated one from the Alexandria database"}, "ground_state": {"method": "r²SCAN+U", "program": "dft", "energy_above_hull_meV_per_atom": 37}, "notes_on_the_results": {"notes": ["By their coarse meshes of k-points, the list's energies can be several meV off.", "The lowest orders that were compared lie within 1 meV per magnetic atom of each other, so in this method the crystal would order only below about 10 K, if at all, unless other pairs of spins couple more strongly.", "The magnetic order is undecided, since the lowest states are too close to rank with confidence. One of them has opposed spins and no net moment, and the values are for another.", "No state is clearly lower than this one, of those found from 13 collinear starts. The list's distances and energies, per Np, are from rougher runs with fewer k-points, on the structure relaxed from parallel spins. With the full k-points, and relaxed only where that promised a gain, the best other state lies 0.1 meV per Np lower. That is so slight that parallel spins are shown by convention. The gap depends on the order: in r²SCAN+U and on the same k-points, another state, with opposed spins and no net moment, has a gap that is 0.06 eV wider. The list leaves out further states, from 0.0 up.", "The electrons with a U may settle in several states, and this is the lowest that a search found in this cell."]}}